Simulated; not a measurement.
{"formula": "YbCuAl2", "space_group": "R-3m", "property": "plasma frequency and Fermi velocity", "method": {"name": "r²SCAN", "program": "The DFT code and BoltzTraP2 26.3.1", "known_error": "In our tests on 28 metals, its plasma frequencies missed the measured ones by 13% in the median and were mostly too high, most of all in the magnets Fe and FeSn, at 1.7 and 2.6 times the measured."}, "notes": ["BoltzTraP2 interpolated the bands from 826 irreducible k-points. The sums over the Fermi surface are at 300 K, without spin–orbit coupling. The plasma frequency is Drude's, unscreened. All electrons are taken to have one mean free path λ, which isn't calculated. Correlations that make electrons heavier are left out.", "The remaining notes are on the crystal's structure and ground state.", "r²SCAN binds trivalent Yb too weakly, by about 0.6 eV for each Yb atom beyond its usual error, and divalent YbCl₂ by 0.4, in our tests against measurement. It also puts Yb's filled 4f levels too high, which narrows the gap of a compound of divalent Yb or closes it."], "caution": "The crystal's structure or ground state is in some doubt; see the notes after the results.", "structure": {"cell": {"a": 5.416, "c": 25.123}, "sites": [["Yb", "3a", 0, 0, 0], ["Yb", "6c", 0, 0, 0.1441], ["Cu", "3b", 0, 0, 0.5], ["Cu", "6c", 0, 0, 0.3345], ["Al", "18h", 0.1663, 0.8337, 0.2534]], "relaxed_in": "r²SCAN", "starting_structure": "a calculated one from the Materials Project"}, "values": {"plasma_frequency_eV": 3.62, "rms_fermi_velocity_1e5_m_per_s": 3.67, "resistivity_times_mean_free_path_1e-16_ohm_m2": 14.9, "lowest_plasma_frequency_eV": 3.34, "highest_plasma_frequency_eV": 3.75, "resistivity_times_mean_free_path_along_best_axis_1e-16_ohm_m2": 14.3, "resistivity_times_mean_free_path_along_worst_axis_1e-16_ohm_m2": 16.1}, "ground_state": {"method": "r²SCAN", "program": "dft", "energy_above_hull_meV_per_atom": 8, "magnetic_order": "none"}, "notes_on_the_results": {"notes": ["The plasma frequency is 3.75 eV in the ab plane and 3.34 along c, with a root mean square of 3.62. On their own k-mesh, these sums have 0.66 states per eV and atom at the Fermi level.", "The resistivity times λ is 14.3 × 10⁻¹⁶ Ω m² in the ab plane and 16.1 along c, with a harmonic mean of 14.9.", "The remaining notes are on the crystal's structure and ground state.", "Spin–orbit coupling takes the ground state's density of states at the Fermi level from 0.67 to 1.18 per eV per atom. So large a change may come from a sharp peak, and is then unreliable."]}, "run_times": {"this_property": ["r²SCAN single point with band energies (12 atoms, 242 k-points, bands at 48 k-points): 42 s on 4 vCPUs (AMD EPYC).", "r²SCAN single point with band energies, 6 runs (12 atoms, 242 k-points): from 17 s (bands at 132 k-points) to 55 s (bands at 826 k-points) on 16 vCPUs (AMD EPYC), summing to 2.9 min.", "BoltzTraP2, band interpolation and Boltzmann transport, 4 runs (12 atoms, 26 bands): from 9 s (48 irreducible k-points) to 22 s (826 irreducible k-points) on 4 vCPUs (Intel Xeon), summing to 56 s.", "Together these used 53 vCPU-minutes."]}}